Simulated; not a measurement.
{"formula": "SiSeS", "space_group": "P2_1/c", "property": "band gap under pressure", "method": {"name": "r²SCAN+rVV10, from cells of slightly less and more volume with the shape and atoms relaxed, at 0 K", "program": "dft", "known_error": "In our tests of r²SCAN on nine mostly stiff crystals without moments, the gap's dE/d ln V was on average 1.0 eV from the measured one and its dE/dP 7 meV per GPa, though a soft crystal's error per GPa can be many times that."}, "notes": ["Its molecules, chains or layers are only weakly bound to one another, so the modulus, and any slope per GPa, is rough.", "The remaining notes are on the crystal's structure and ground state.", "The gap in r²SCAN+rVV10 is typically 20 to 30% too narrow, by our tests."], "structure": {"cell": {"a": 6.657, "b": 7.685, "c": 6.173, "beta": 108.12}, "sites": [["Si", "4e", 0.1267, 0.1316, 0.1242], ["Se", "4e", 0.2684, 0.129, 0.5122], ["S", "4e", 0.2099, 0.6148, 0.5143]], "relaxed_in": "r²SCAN+rVV10", "starting_structure": "a calculated one, made by putting other elements into a structure from the Materials Project or the Crystallography Open Database and relaxing it with the learned potential PET-OMat"}, "values": {"gap_slope_with_pressure_meV_per_GPa": -178, "gap_slope_with_log_volume_eV": 2.69, "least_direct_gap_slope_with_log_volume_eV": 3.0, "hydrostatic_bulk_modulus_GPa": 15.1}, "ground_state": {"method": "r²SCAN+rVV10", "program": "dft", "energy_above_hull_meV_per_atom": 5, "band_gap_eV": 3.07, "magnetic_order": "none"}, "notes_on_the_results": {"notes": ["With 2% less and more volume (steps of 0.02 in ln V), and the shape and atoms relaxed, the pressure changes by +0.32 and −0.28 GPa, which is a bulk modulus of 15.1 GPa. Each 1% of volume changes a by 0.51%, b by 0.32% and c by 0.14%, and the angles too.", "The r²SCAN+rVV10 gap changes by −56 meV when squeezed and by +51 meV when stretched, so dE/d ln V is 2.69 eV and dE/dP is −177.8 meV per GPa.", "The least direct gap changes by −62 meV when squeezed and by +58 meV when stretched, so its dE/d ln V is 3.00 eV and its dE/dP is −197.9 meV per GPa."]}, "run_times": {"this_property": ["r²SCAN+rVV10 relaxation in a fixed cell, 9 runs (12 atoms, 144 k-points): from 9 s (2 steps) to 23 s (5 steps) on 16 vCPUs, summing to 2.5 min.", "r²SCAN+rVV10 single point with band energies, 3 runs (12 atoms, 36 k-points): from 7 s to 9 s (both of those: bands at 56 k-points) on 16 vCPUs (AMD EPYC), summing to 24 s.", "Together these used 46 vCPU-minutes."]}}